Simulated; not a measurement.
{"formula": "BaPtS2", "space_group": "Cmcm", "property": "relaxed structure and formation energy", "method": {"name": "r²SCAN+rVV10", "program": "our DFT code"}, "notes": ["A learned potential took the relaxation's first steps, and DFT finished it. No distortion of lower symmetry was looked for, except any that an order of spins or orbitals brings, so the crystal may be unstable against one.", "The values with spin–orbit coupling rest on a further run, with no atom moved. All the others leave it out. In our tests on six compounds, our DFT code and VASP differed by 0.01 eV per atom on average in the coupling's effect on the formation energy.", "The hull is built from a list of measured and predicted phases of these elements, in the same method. Most of those were relaxed by a learned potential and then loosely by DFT, which in a few left the potential's cell as it was.", "In our tests the cohesive energies of 22 transition metals missed by 0.4 eV per atom on average, and a compound carries its elements' errors in proportion.", "The formation energy is relative to bcc Ba, fcc Pt and orthorhombic S₈.", "Our list of phases has no other structure of this formula, so none was compared."], "caution": "Some of these results are doubtful; see the notes after them.", "structure": {"cell": {"a": 6.713, "b": 10.636, "c": 5.701}, "sites": [["Ba", "4c", 0, 0.3483, 0.25], ["Pt", "4a", 0, 0, 0], ["S", "8g", 0.238, 0.095, 0.25]], "relaxed_in": "r²SCAN+rVV10", "before_relaxation": {"source": "a calculated one from the Alexandria database", "space_group": "Cmcm", "cell": {"a": 6.791, "b": 10.732, "c": 5.866}, "sites": [["Ba", "4c", 0, 0.3465, 0.25], ["Pt", "4a", 0, 0, 0], ["S", "8g", 0.2356, 0.0915, 0.25]]}}, "values": {"formation_energy_eV_per_atom": -1.41, "energy_above_hull_meV_per_atom": 77, "cohesive_energy_eV_per_atom": 5.04, "band_gap_eV": 0.17, "gap_is_direct": true, "least_direct_gap_eV": 0.17, "density_g_per_cm3": 6.47, "volume_Å3_per_atom": 25.44, "magnetic_order": "none", "formation_energy_with_spin_orbit_eV_per_atom": -1.398, "band_gap_with_spin_orbit_eV": 0.21, "least_direct_gap_with_spin_orbit_eV": 0.21, "dimensions_of_bonding": 3, "is_polar": false, "nearest_neighbours_Å": {"Pt–S": 2.37, "Ba–S": 3.13}, "neighbours": {"Ba": "8 S (2 at 3.13, 2 at 3.16 and 4 at 3.40 Å) [distorted BaS₈ cube]", "Pt": "4 S at 2.37 Å and 2 Pt at 2.85 Å [PtS₄ square, angles 85 to 95°]", "S": "2 Pt at 2.37 Å (74° apart) and 4 Ba (1 at 3.13, 1 at 3.16 and 2 at 3.40 Å)"}, "shortest_distances_of_other_pairs_Å": {"Ba–Pt": 3.97}, "lowest_mixture_of_other_formulas": [{"formula": "BaPt2S3", "space_group": "P4_12_12", "share_of_atoms": 0.75, "formation_energy_eV_per_atom": -1.166, "structure_is_from": "the Materials Project"}, {"formula": "BaS", "space_group": "Fm-3m", "share_of_atoms": 0.25, "formation_energy_eV_per_atom": -2.448, "structure_is_from": "the Materials Project"}], "energy_above_that_mixture_meV_per_atom": 77}, "notes_on_the_results": {"notes": ["With a gap as narrow as this crystal's, r²SCAN+rVV10 can put the wrong valley lowest, as it does in Ge.", "Through its 8 S, Ba shares faces with 2 Ba, edges with 6 Ba and 6 Pt, and corners with 4 Ba and 4 Pt. Through its 4 S, Pt shares edges with 6 Ba and 2 Pt, and corners with 4 Ba.", "The relaxed crystal is itself among the listed phases, one built by analogy with a form of BaPdS₂.", "No moments survive from a start with parallel spins.", "The band gap is direct, at Γ.", "Spin–orbit coupling changes the gap by at most a third, and on average narrows the direct gaps by under a third of the least one, so the bands are taken not to be inverted by it.", "In r²SCAN+rVV10, a gap as narrow as this crystal's is often half the real one, or less."], "on_the_method": {"known_error": "On compounds with a large volume per atom in our tests, it missed measured formation enthalpies by 0.06 eV per atom and volumes by 1.7% on average. Its competing phases and elements may have used any of our builds. Put on one zero, their energies agreed within 0.13 meV per atom in nine of ten, but about one magnetic run in fifty ended in another state."}}, "run_times": {"relaxation_and_ground_state": ["The learned potential PET-MAD, first guess at the structure, which DFT may not use (8 atoms): 16 s on 4 vCPUs (AMD EPYC).", "Our DFT code, r²SCAN+rVV10 single point, 6 runs (8 atoms): from 5 s (72 k-points, light settings) to 14 s (256 k-points) on 4 vCPUs (AMD EPYC), summing to 53 s.", "Our DFT code, r²SCAN+rVV10 relaxation (8 atoms, 192 k-points, 6 steps): 10 s on 16 vCPUs (AMD EPYC).", "Our DFT code, r²SCAN+rVV10 single point with band energies (8 atoms, 120 k-points, bands at 108 k-points): 7 s on 16 vCPUs (AMD EPYC).", "Our DFT code, r²SCAN+rVV10 single point with band energies (8 atoms, 120 k-points, bands at 5 k-points): 9 s on 4 vCPUs (AMD EPYC).", "Our DFT code, r²SCAN+rVV10+SOC single point with band energies, 2 runs (8 atoms, 72 k-points): 7 s (bands at 10 k-points) and 7 s (with a search for the band edges over many further k-points) on 16 vCPUs (AMD EPYC).", "Together these used 13 vCPU-minutes."]}}